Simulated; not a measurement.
{"formula": "SrY2Si3O10", "space_group": "P-1", "property": "point defect", "of": {"defect": "O vacancy", "site": ["O", "2i", 0.0329, 0.7088, 0.0371]}, "method": {"name": "r²SCAN supercell at one k-point, searched from several starting structures in PBEsol, corrected for its size, and set against HSE06's band edges", "program": "VASP 6.6.1, with our DFT code for the band edges and the permittivity, and pydefect 0.10.1 for the correction", "known_error": "Seven anion vacancies' levels were 0.6 eV from measured ones on average; formation energies were 0.5 eV off for Schottky and Frenkel pairs, nearly all in halides, and a like calculation of neutral oxygen vacancies was 0.8 eV off."}, "notes": ["The remaining notes are on the crystal's structure and ground state.", "The gap in r²SCAN is typically 20 to 30% too narrow, by our tests."], "caution": "Some of these results are doubtful; see the notes after them.", "structure": {"cell": {"a": 6.763, "b": 6.901, "c": 9.281, "alpha": 72.31, "beta": 86.39, "gamma": 88.05}, "sites": [["Sr", "2i", 0.0977, 0.4057, 0.3179], ["Y", "2i", 0.3406, 0.237, 0.6903], ["Y", "2i", 0.3609, 0.7458, 0.9927], ["Si", "2i", 0.1651, 0.8583, 0.3319], ["Si", "2i", 0.1726, 0.2272, 0.0412], ["Si", "2i", 0.3791, 0.755, 0.6273], ["O", "2i", 0.0303, 0.2781, 0.618], ["O", "2i", 0.0329, 0.7088, 0.0371], ["O", "2i", 0.1153, 0.0855, 0.2195], ["O", "2i", 0.2397, 0.8859, 0.4883], ["O", "2i", 0.2698, 0.5445, 0.7169], ["O", "2i", 0.3184, 0.3994, 0.0656], ["O", "2i", 0.3226, 0.1029, 0.9546], ["O", "2i", 0.3308, 0.7427, 0.2506], ["O", "2i", 0.3862, 0.8945, 0.7404], ["O", "2i", 0.4116, 0.2929, 0.4482]], "relaxed_in": "r²SCAN", "starting_structure": "a measured one from the Crystallography Open Database"}, "values": {"host_band_gap_eV": 6.82, "stable_charges": null, "transition_levels": [{"charges": "+2/0", "above_valence_band_eV": 3.26, "below_conduction_band_eV": 3.56}, {"charges": "0/-1", "above_valence_band_eV": 6.49, "below_conduction_band_eV": 0.32}, {"charges": "-1/-2", "above_valence_band_eV": null, "below_conduction_band_eV": null}], "formation_energy_with_fermi_level_at_valence_band_top_eV": {"+2": -5.26, "+1": -1.99, "0": 1.25, "-1": 7.75, "-2": null}, "formation_energy_with_fermi_level_in_mid_gap_eV": 1.25, "growth_for_these_energies": {"favours_the_defect": "most", "chemical_potentials_from_elements_at_0_K_eV": {"O": -4.66}, "in_equilibrium_with": ["elemental Si", "solid SrSiO₃ from the Materials Project", "solid SrY₄Si₃O₁₃ (structure by analogy)"]}, "opposite_growth": {"chemical_potentials_from_elements_at_0_K_eV": {"O": -1.1}, "in_equilibrium_with": ["O₂ gas at 1000 K and 1 bar"], "adds_to_formation_energy_eV": 3.56}, "unpaired_electrons": {"+2": 0, "0": 0, "-1": 1, "-2": 0}, "capture_of_a_carrier": {"charge_before": 2, "captures": "electron", "zero_phonon_line_eV": 3.55, "relaxation_energy_eV": 2.85, "mean_phonon_energy_meV": 19, "huang_rhys_factor": 147.4, "classical_barrier_to_nonradiative_capture_eV": 0.04, "emission_peak_if_radiative_eV": null, "emission_width_at_300_K_eV": null}}, "ground_state": {"method": "r²SCAN", "program": "our DFT code", "energy_above_hull_meV_per_atom": 0, "magnetic_order": "none"}, "notes_on_the_results": {"notes": ["Charges from +2 to −4 were calculated, in a supercell of 64 atoms whose images lie 9.5 Å apart. There, at one mean-value k-point, away from Γ, VASP relaxed 17 defect structures with PBEsol, and then, with r²SCAN, the best at each charge that the defect held. A relaxation stops, often at its first step in the second functional, once it is predicted to gain under 4 meV more in the first or 8 meV in the second, and that gain is counted. One that runs out of steps may have up to 50 meV left. The size correction (after Kumagai and Oba) uses a static permittivity of 8.7 to 11.2 by axis. Of three sites it is on the one that is lowest at a charge of +2, by 0.67 and 1.26 eV in PBEsol. Its other charges were started only there, and on another site its levels may differ. Of the ten sites that O has, only three were calculated.", "Aligned by the mean electrostatic potential, HSE06's valence-band top lies 0.81 eV below r²SCAN's, and its conduction-band bottom 0.26 eV above r²SCAN's, whose gap is 5.74 eV with the supercell's settings. Unless it is said below, a deep level stays put while those edges move, so its depth changes by that edge's shift.", "The level (+2/0) takes more than one electron at once, but there the charge +1 lies 0.01 eV higher, so near that a negative U isn't shown.", "At a charge of +2, one Si atom nearby moves 1.4 Å away from the site, and then has 4 O at 1.58 to 1.79 Å. At a charge of 0, its nearest Si (at first 1.59 Å away) moves about 0.2 Å inwards. At a charge of −1, with one unpaired electron and 56% of the atoms' spin on one Y, its nearest Si (at first 1.59 Å away) moves about 0.2 Å inwards. At a charge of −4, one O atom nearby moves 1.4 Å away from the site, and then has 1 Si at 1.55 Å and 1 Sr at 2.32 Å, while 3 other O atoms move 0.8 to 1.3 Å.", "At a charge of +2 the defect can capture an electron from the conduction-band bottom, which frees 3.55 eV. The atoms then move, by 9.4 amu^½ Å in mass-weighted distance, and give 2.85 eV to phonons, so the emission peaks at 0.69 eV. Of that relaxation, 0.28 eV is the correction for the cell's size, mostly for the ions' polarisation beyond it. The motion and its forces are only those within the cell. By the forces that set off that motion, the phonons' mean energy is 19 meV, and so the Huang–Rhys factor is 147. That makes the band 0.55 eV wide at half its height in the cold, and 0.93 eV at 300 K. The two states' parabolas cross 0.04 eV up, which is the classical barrier to capture without light. Any error in HSE06's gap passes into these energies. This capture is at the level (+2/+1), 3.27 eV above the valence-band top and 3.55 eV below the conduction-band bottom. That isn't among the levels above, since the state at a charge of +1 misses being stable by 0.01 eV where it comes nearest. In that state, with one unpaired electron and 46% of the atoms' spin on one Si, its nearest Si (at first 1.59 Å away) moves about 0.1 Å outwards. Stiff modes rule the phonons' mean energy, so the Huang–Rhys factor is a lower bound. By these energies so much of what the capture frees goes to phonons that it would hardly give light, so its peak and width are only for information. The electron is taken from its band's edge, though by this method it first traps itself in this crystal, by 0.49 eV, which would lower the zero-phonon line by as much. In our tests in GaN, this method's emission peaks were 0.15 to 0.9 eV too low.", "At a charge of −4 the defect has more electrons than its kind usually holds. The extra electrons may be trapped on the host's atoms beside it, and no run shows whether they would be lower if trapped far away.", "The closed shell at a charge of −2 came out unstable beside a stable open one, from whose structure it wasn't started. So a lower form or spin of it may have been missed, and its energy and levels aren't settled. A charge more negative than −2 would be unusual for this defect, and isn't counted. Whether a charge more negative than −2 is stable isn't known, since that turns on an energy that this method can't give.", "These numbers aren't settled, and are only for information. The charges that came out stable are +2, 0, −1 and −4. With the Fermi level at the valence-band top, the formation energy came out at 14.60 eV at a charge of −2, 20.97 eV at −3 and 27.54 eV at −4. Counted from the valence-band top, the runs put the level (−1/−4) at 6.60 eV.", "O₂ is taken as no richer than at 1000 K and 1 bar, and all else is at 0 K. With the Fermi level less than 2.63 eV above the valence-band top its energy is below zero, so it would form until it had pushed the Fermi level back.", "By this method, the last electron at a charge of −1 is bound hardly more deeply, if at all, than one that traps itself in the perfect crystal, which gains 0.49 eV with its self-interaction avoided. So it may belong or pass to the host, and that charge may not be stable. Its structure at a charge of −2 isn't described here, and may differ by bonds that are broken or made. Only the nearest neighbours are listed, so longer bonds may be left out. HSE06 often makes so wide a gap too narrow, by a few tenths of an eV or, in the widest, by over 2 eV, so levels may lie further from one edge or both than is given, and one just inside the true gap may be missed. The edges' error also passes into the formation energies of charged states, and of those with a shallow or localised carrier."]}, "run_times": {"this_property": ["Our DFT code, r²SCAN single point (32 atoms, 24 k-points): 6 s on 16 vCPUs (AMD EPYC).", "Our DFT code, HSE06 single point with band energies (32 atoms, 18 k-points, bands at 1 k-point): 2.8 min on 16 vCPUs (AMD EPYC).", "Our DFT code, r²SCAN single point with band energies (32 atoms, 54 k-points, bands at 4 k-points): 13 s on 16 vCPUs (Intel Xeon).", "Our DFT code, r²SCAN DFPT Γ-point phonons, permittivity and Born charges with their ground state (32 atoms, 24 k-points, further k-points of its own for the field's response): 86 s on 16 vCPUs (AMD EPYC).", "pydefect, finite-size charge corrections, 24 runs: 2 to 4 s each on 4 vCPUs, summing to 55 s.", "Its runs, timed or not, include those on the perfect crystal, and any on an element, but not those behind its hull of competing phases."]}}